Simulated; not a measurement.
{"material": "amorphous Hf₀.₅Zr₀.₅O₁.₂₂N₀.₅₂ on GaN", "family": "amorphous insulators on GaN and silicon carbide", "design": {"channel": "GaN", "host": "Hf", "guest": "Zr", "share": 0.5, "nitrogen": 0.3}, "what": "one cell of amorphous Hf₀.₅Zr₀.₅O₁.₂₂N₀.₅₂", "formula": "Hf19Zr19N20O46", "method": "Quenched from the melt with the learned potential PET-MAD, which also gave the vibrations, and relaxed with its cell in r²SCAN (our DFT code). The gap with vibrations is from one snapshot, so its difference from the gap at rest is noisy. A gap is at Γ. It passes over one filled level for every 20 anions, and up to as many empty ones that are spread over fewer than ten atoms. The optical permittivity is from r²SCAN in VASP.", "check_against_measurements": {"summary": "Barriers for holes were compared with 18 photoemission values from three groups, mostly of simple oxides on GaN. A change of insulator within one group's values was 0.63 eV off, against 1.03 eV for predicting no change, but among the metal oxides alone it was hardly better than predicting no change. Barriers for electrons failed the same check (1.6 eV off, no better than no change), and oxynitrides, the interface's own dipole and the other properties are unchecked.", "properties": {"barrier for holes": {"bar": "missed, with an error in a change of 0.63 eV, where 0.5 was allowed and predicting no change gives 1.03", "least_change_taken_as_resolved": "0.65 eV"}}, "failed": {"barrier for electrons": "an error in a change of 1.63 eV, against a bar of 0.50 and 1.60 for predicting no change"}}, "known_limit": "Against 12 measured cases on GaN and SiC, ten of this method's conduction edges were within about 0.8 eV, as often high as low. MgO's was about 3 eV too low, and that of an oxide of Al and Ti 1.5 eV too high. So a change in the barrier for electrons between insulators was no better than predicting none.", "caveats": ["By our own rule, a cell is partly crystallised if its cations' strongest Bragg peak is over half a perfect crystal's. Glassy ones have 0.15 to 0.4 of it, and some lie between.", "The hybrid's gaps of these glasses can miss those of real films by about 2 eV either way. Silica's is 9.9 eV against a measured 8.9 (Afanas'ev and Stesmans, 2000), and MgO's barriers on GaN are 2.3 eV for holes and 0.1 for electrons, against a measured 1.2 and 2.8 (Supardan and colleagues, 2019)."], "quench_ps": 13.8, "partly_crystallised": false, "density_g_cm3": 7.431, "optical_permittivity_zz": 5.335, "gap_ev": {"r2scan": 3.141, "hse06": 3.983, "dielectric_dependent_pbe0": 4.223, "dielectric_dependent_pbe0_with_vibrations": 3.939}, "cations": {"Hf": {"anions_around": 6.211, "median_bond_angstrom": 2.139}, "Zr": {"anions_around": 5.895, "median_bond_angstrom": 2.133}}, "largest_force_left_ev_angstrom": 0.038, "structure_from_learned_potential": {"lattice_angstrom": [[11.09, 0.0, 0.0], [0.0, 11.09, 0.0], [0.0, 0.0, 11.09]], "sites_fractional": [["N", 0.9861, 0.8602, 0.9761], ["O", 0.7129, 0.7449, 0.3832], ["Hf", 0.9346, 0.4531, 0.1705], ["O", 0.5546, 0.0716, 0.8119], ["Hf", 0.3115, 0.6375, 0.5642], ["Zr", 0.5332, 0.0203, 0.6342], ["O", 0.2174, 0.2858, 0.3599], ["N", 0.4006, 0.3214, 0.5216], ["Zr", 0.603, 0.4037, 0.9039], ["O", 0.8302, 0.8677, 0.1963], ["O", 0.4466, 0.7328, 0.4572], ["O", 0.9134, 0.5187, 0.7772], ["Zr", 0.4451, 0.1689, 0.9211], ["O", 0.6259, 0.8237, 0.0973], ["O", 0.1058, 0.6224, 0.5471], ["Hf", 0.2577, 0.9637, 0.7548], ["Hf", 0.2955, 0.178, 0.4932], ["N", 0.7946, 0.9832, 0.4064], ["Zr", 0.1431, 0.9075, 0.0714], ["O", 0.0972, 0.3398, 0.8101], ["Zr", 0.7905, 0.8455, 0.0048], ["O", 0.1447, 0.0946, 0.1445], ["Hf", 0.7783, 0.1622, 0.0885], ["Hf", 0.0547, 0.788, 0.5876], ["O", 0.5717, 0.9607, 0.4598], ["Zr", 0.6527, 0.9007, 0.2737], ["O", 0.4717, 0.552, 0.601], ["O", 0.776, 0.3474, 0.1322], ["Zr", 0.6928, 0.1355, 0.4232], ["O", 0.9759, 0.3814, 0.5735], ["N", 0.3267, 0.7734, 0.6974], ["Zr", 0.9647, 0.0295, 0.8753], ["O", 0.0671, 0.6883, 0.7684], ["Hf", 0.2369, 0.6845, 0.842], ["O", 0.3216, 0.1353, 0.7851], ["N", 0.9141, 0.1468, 0.7342], ["Zr", 0.1387, 0.2186, 0.9996], ["Hf", 0.0763, 0.219, 0.2726], ["O", 0.6867, 0.3139, 0.3654], ["N", 0.4661, 0.9052, 0.2466], ["O", 0.2694, 0.5648, 0.4047], ["Hf", 0.7621, 0.6149, 0.7073], ["Hf", 0.7652, 0.8508, 0.5396], ["N", 0.3518, 0.0098, 0.5824], ["Hf", 0.9545, 0.9711, 0.3161], ["O", 0.8428, 0.2164, 0.4916], ["N", 0.4023, 0.0346, 0.0419], ["Hf", 0.8273, 0.3996, 0.4466], ["N", 0.5304, 0.5018, 0.3336], ["O", 0.8075, 0.7145, 0.8759], ["N", 0.2982, 0.3147, 0.955], ["N", 0.4768, 0.3436, 0.7869], ["Zr", 0.0703, 0.5045, 0.6776], ["Zr", 0.5068, 0.707, 0.7692], ["O", 0.8824, 0.7438, 0.636], ["O", 0.5187, 0.8345, 0.8849], ["N", 0.6379, 0.7383, 0.6339], ["O", 0.8242, 0.5326, 0.3129], ["O", 0.4478, 0.2866, 0.2366], ["Zr", 0.4557, 0.096, 0.2084], ["N", 0.6463, 0.0916, 0.2288], ["O", 0.3344, 0.0731, 0.3469], ["N", 0.9484, 0.1957, 0.9777], ["Zr", 0.3605, 0.4199, 0.3497], ["Hf", 0.7261, 0.1326, 0.7729], ["N", 0.0664, 0.8329, 0.2295], ["O", 0.5145, 0.4649, 0.06], ["O", 0.7248, 0.9749, 0.665], ["O", 0.2576, 0.8538, 0.9142], ["O", 0.3929, 0.621, 0.9128], ["Zr", 0.327, 0.4879, 0.0262], ["N", 0.7371, 0.3143, 0.8143], ["Hf", 0.2823, 0.3284, 0.7547], ["Hf", 0.5524, 0.3639, 0.6166], ["O", 0.1516, 0.5897, 0.9767], ["Hf", 0.443, 0.8544, 0.056], ["N", 0.7788, 0.0252, 0.9429], ["Hf", 0.5916, 0.6191, 0.466], ["O", 0.284, 0.7793, 0.1322], ["O", 0.6253, 0.5676, 0.8201], ["O", 0.9578, 0.3447, 0.321], ["Zr", 0.1964, 0.6873, 0.2722], ["O", 0.5952, 0.2358, 0.0155], ["O", 0.0884, 0.339, 0.133], ["Zr", 0.9001, 0.7058, 0.2747], ["O", 0.8842, 0.6469, 0.1021], ["O", 0.2181, 0.7987, 0.4412], ["O", 0.9092, 0.1177, 0.215], ["N", 0.2515, 0.5123, 0.7138], ["Zr", 0.9981, 0.1946, 0.5815], ["O", 0.0466, 0.586, 0.2596], ["N", 0.6109, 0.1816, 0.5976], ["Hf", 0.9168, 0.3287, 0.8531], ["O", 0.0939, 0.9409, 0.6862], ["O", 0.9346, 0.4578, 0.9866], ["Hf", 0.9663, 0.6341, 0.9318], ["O", 0.0563, 0.0942, 0.4213], ["O", 0.9504, 0.8169, 0.4396], ["N", 0.7107, 0.4914, 0.5667], ["Zr", 0.378, 0.9002, 0.4191], ["O", 0.1767, 0.2305, 0.6193], ["O", 0.2888, 0.5201, 0.1925], ["Zr", 0.5999, 0.3849, 0.2117], ["O", 0.1442, 0.0518, 0.9105]]}, "structure_after_r2scan": {"lattice_angstrom": [[11.363, 0.052, 0.054], [0.052, 10.865, 0.07], [0.054, 0.07, 11.115]], "sites_fractional": [["N", 0.9865, 0.8568, 0.9757], ["O", 0.7081, 0.7458, 0.3876], ["Hf", 0.9341, 0.4517, 0.1697], ["O", 0.5596, 0.0654, 0.8113], ["Hf", 0.311, 0.6434, 0.5609], ["Zr", 0.5311, 0.0228, 0.6325], ["O", 0.2178, 0.2877, 0.3585], ["N", 0.3887, 0.3233, 0.5309], ["Zr", 0.594, 0.3992, 0.9088], ["O", 0.833, 0.8667, 0.1967], ["O", 0.4494, 0.7353, 0.462], ["O", 0.914, 0.5173, 0.7728], ["Zr", 0.4435, 0.1583, 0.9173], ["O", 0.6323, 0.8234, 0.0972], ["O", 0.1065, 0.6304, 0.5459], ["Hf", 0.2528, 0.9608, 0.748], ["Hf", 0.292, 0.1764, 0.4933], ["N", 0.7959, 0.9837, 0.4017], ["Zr", 0.1449, 0.9072, 0.0678], ["O", 0.0997, 0.3407, 0.8123], ["Zr", 0.794, 0.8423, 0.0081], ["O", 0.1422, 0.0939, 0.1433], ["Hf", 0.7819, 0.1668, 0.0858], ["Hf", 0.0415, 0.7893, 0.5934], ["O", 0.5763, 0.966, 0.4599], ["Zr", 0.6583, 0.9022, 0.2721], ["O", 0.469, 0.5577, 0.6089], ["O", 0.7717, 0.3522, 0.1309], ["Zr", 0.6957, 0.1373, 0.4263], ["O", 0.9774, 0.3812, 0.5705], ["N", 0.3247, 0.7766, 0.6965], ["Zr", 0.9657, 0.0309, 0.8767], ["O", 0.0662, 0.6872, 0.767], ["Hf", 0.2346, 0.6789, 0.8387], ["O", 0.3265, 0.1286, 0.78], ["N", 0.9126, 0.1535, 0.7376], ["Zr", 0.1367, 0.2227, 0.9957], ["Hf", 0.0815, 0.2218, 0.272], ["O", 0.6921, 0.318, 0.3663], ["N", 0.4764, 0.9066, 0.2453], ["O", 0.267, 0.5643, 0.4069], ["Hf", 0.7591, 0.6129, 0.7137], ["Hf", 0.7639, 0.8515, 0.538], ["N", 0.3557, 0.0089, 0.5779], ["Hf", 0.9528, 0.9743, 0.3115], ["O", 0.8413, 0.215, 0.4992], ["N", 0.3997, 0.0283, 0.0434], ["Hf", 0.8279, 0.4002, 0.4498], ["N", 0.5288, 0.5017, 0.344], ["O", 0.8092, 0.7101, 0.8799], ["N", 0.2991, 0.3114, 0.9519], ["N", 0.4761, 0.3411, 0.785], ["Zr", 0.071, 0.5029, 0.6736], ["Zr", 0.5025, 0.703, 0.7671], ["O", 0.8772, 0.7453, 0.6407], ["O", 0.5082, 0.8259, 0.8891], ["N", 0.6381, 0.741, 0.6386], ["O", 0.8312, 0.5354, 0.3167], ["O", 0.4507, 0.2917, 0.2412], ["Zr", 0.4654, 0.1013, 0.2011], ["N", 0.651, 0.0974, 0.228], ["O", 0.3478, 0.0822, 0.3435], ["N", 0.9514, 0.1963, 0.979], ["Zr", 0.3604, 0.421, 0.3509], ["Hf", 0.727, 0.1298, 0.7735], ["N", 0.0666, 0.8307, 0.2273], ["O", 0.5135, 0.469, 0.0641], ["O", 0.7293, 0.9823, 0.6564], ["O", 0.2426, 0.8507, 0.9059], ["O", 0.3866, 0.6081, 0.9039], ["Zr", 0.3265, 0.4836, 0.0277], ["N", 0.7381, 0.305, 0.8452], ["Hf", 0.283, 0.3263, 0.7502], ["Hf", 0.5427, 0.3668, 0.6137], ["O", 0.1527, 0.5896, 0.9774], ["Hf", 0.4486, 0.8491, 0.0645], ["N", 0.7823, 0.0248, 0.9405], ["Hf", 0.592, 0.6227, 0.4722], ["O", 0.2861, 0.7814, 0.1314], ["O", 0.6237, 0.5654, 0.8228], ["O", 0.9545, 0.3384, 0.3193], ["Zr", 0.197, 0.686, 0.2709], ["O", 0.5739, 0.2307, 0.0245], ["O", 0.09, 0.3425, 0.1319], ["Zr", 0.9102, 0.7053, 0.2745], ["O", 0.8873, 0.645, 0.1033], ["O", 0.2312, 0.801, 0.426], ["O", 0.9082, 0.1202, 0.2091], ["N", 0.2477, 0.5129, 0.7069], ["Zr", 0.9972, 0.1894, 0.5812], ["O", 0.0494, 0.5815, 0.2586], ["N", 0.6085, 0.1866, 0.5976], ["Hf", 0.9154, 0.329, 0.8513], ["O", 0.0911, 0.9476, 0.6775], ["O", 0.9395, 0.4575, 0.986], ["Hf", 0.9687, 0.6353, 0.9314], ["O", 0.0534, 0.0932, 0.4177], ["O", 0.9482, 0.8166, 0.4396], ["N", 0.7088, 0.4907, 0.5707], ["Zr", 0.3833, 0.9029, 0.4129], ["O", 0.1725, 0.2249, 0.6203], ["O", 0.2927, 0.5202, 0.1949], ["Zr", 0.5996, 0.3885, 0.2169], ["O", 0.1419, 0.0551, 0.9067]]}, "run_times": ["r²SCAN and HSE06 on the channel's crystal in our DFT code (4 atoms): 11 s on 16 vCPUs (Intel Xeon).", "melt, quench and vibrations of the glass with PET-MAD, 6 runs (104 atoms): 1,840 to 3,046 s each on 4 vCPUs (AMD EPYC).", "r²SCAN relaxation of the glass in our DFT code, 6 runs (104 atoms): 248 to 1,018 s each on 16 vCPUs (Intel Xeon).", "levels of the glass in our DFT code, once with HSE06 and twice with dielectric-dependent PBE0, 6 runs (104 atoms): 419 to 1,537 s each on 16 vCPUs (Intel Xeon).", "melt and quench of the insulator on the channel with PET-MAD, 10 runs (285 atoms): 787 to 1,950 s each on 16 vCPUs (AMD EPYC).", "r²SCAN relaxation of the stack in our DFT code, 10 runs (375 atoms): 430 to 2,099 s each on 16 vCPUs (Intel Xeon)."]}